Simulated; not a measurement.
{"formula": "TlMoO2F3", "space_group": "Imma", "property": "Bader charges", "method": {"name": "r²SCAN+rVV10, with Bader's analysis of the density", "program": "our DFT code", "known_error": "In our tests on over 100 crystals, our DFT code's and VASP's mean charges of an element differed by 0.01 e in the median, and by about 0.3 e at most, in perchlorates, where our DFT code's match a calculation with all the electrons."}, "notes": ["Sites are numbered by element in the order of the structure's list, and are given only where an element's atoms differ by 0.05 e or more.", "A Bader charge is not an oxidation state: in a salt it's usually smaller, and in an alloy it also counts how the atoms share the space.", "Our own script averages the atoms' charges, and gives any maximum of the density on a bond between two like atoms of a non-metal or metalloid to those atoms.", "The values leave out spin–orbit coupling.", "The remaining notes are on the crystal's structure and ground state.", "In a wide-gap oxide of Ti, V, Nb, Ta, Mo or W, the gap in r²SCAN+rVV10 is typically 0 to 15% below the measured edge of absorption, by our tests."], "values": {"mean_charges_e": {"Tl": 0.92, "Mo": 2.92, "O": -0.86, "F": -0.71}, "charges_of_unlike_sites_e": {"F1": -0.77, "F2": -0.68}, "mean_basin_volumes_Å3": {"Tl": 29.1, "Mo": 8.9, "O": 16.3, "F": 13.8}}, "structure": {"cell": {"a": 5.433, "b": 6.292, "c": 13.089}, "sites": [["Tl", "4e", 0, 0.25, 0.6342], ["Mo", "4e", 0, 0.25, 0.1238], ["O", "8i", 0.2557, 0.25, 0.4572], ["F", "4c", 0.25, 0.25, 0.25], ["F", "8h", 0, 0.0444, 0.8425]], "relaxed_in": "r²SCAN+rVV10", "starting_structure": "a calculated one from the Open Quantum Materials Database"}, "ground_state": {"method": "r²SCAN+rVV10", "program": "our DFT code", "energy_above_hull_meV_per_atom": 0, "magnetic_order": "none"}, "run_times": {"this_property": ["Our DFT code, r²SCAN+rVV10 single point with Bader charges (14 atoms, 160 k-points): 34 s on 4 vCPUs (Intel Xeon)."]}}